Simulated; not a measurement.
{"formula": "Cs2TlBiF6", "space_group": "Fm-3m", "property": "large polarons", "method": {"name": "r²SCAN, by Fröhlich's model and Feynman's solution of it, from the band masses, the Born charges and the vibrations at Γ", "program": "dft", "known_error": "In our tests on six simple semiconductors and halides, the electrons' coupling lay within 20% of the value that follows from measurements in five (listed by Devreese, arXiv:cond-mat/0004497) and was half of it in CuCl (whose measured phonon we took from memory), and holes, edges of d or f bands and compounds of Pb, Bi or Po weren't tested."}, "notes": ["The values leave out spin–orbit coupling.", "The remaining notes are on the crystal's structure and ground state.", "A real form can lie above another if it is made at high pressure or temperature. DFT can also misrank two forms, as r²SCAN puts rutile above anatase, and hcp Co above bcc.", "Without spin–orbit coupling, the gap in r²SCAN of a compound of Pb, Bi or Po can be far wider than the real one, as it is in PbTe and Bi₂Te₃.", "With spin–orbit coupling a gap in r²SCAN is usually too narrow, so it needn't be nearer the real one than the gap without."], "values": {"electron_frohlich_coupling": null, "electron_polaron_binding_meV": null, "electron_polaron_mass_m_e": null, "hole_frohlich_coupling": null, "hole_polaron_binding_meV": null, "hole_polaron_mass_m_e": null, "mean_longitudinal_polar_phonon_meV": null}, "structure": {"cell": {"a": 9.79}, "sites": [["Cs", "8c", 0.25, 0.25, 0.25], ["Tl", "4a", 0, 0, 0], ["Bi", "4b", 0.5, 0.5, 0.5], ["F", "24e", 0.2698, 0, 0]], "relaxed_in": "r²SCAN", "starting_structure": "a measured one from the Crystallography Open Database"}, "ground_state": {"method": "r²SCAN", "program": "dft", "energy_above_hull_meV_per_atom": 26, "magnetic_order": "none"}, "notes_on_the_results": {"notes": ["A vibration at Γ is imaginary, at 71i cm⁻¹, so the crystal would distort. That vibration's kinetic energy is 100% F. The model can't be solved with that vibration. ε∞, which doesn't depend on the vibrations, is 2.74.", "The remaining notes are on the crystal's structure and ground state.", "Another structure of this formula, one from Alexandria in space group P2_1/c, lies 14 meV per atom below the crystal."]}, "run_times": {"this_property": ["r²SCAN DFPT Γ-point phonons, permittivity and Born charges with their ground state (10 atoms, 4×4×4 k-mesh, further k-points of its own for the field's response): 22 s on 16 vCPUs (AMD EPYC).", "r²SCAN single point with band energies (10 atoms, 4×4×4 k-mesh, bands at 49 k-points): 10 s on 4 vCPUs (AMD EPYC).", "Together these used 6.5 vCPU-minutes."]}}